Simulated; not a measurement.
{"case": "Mg in place of Ga at the interface of ErAs(001) on GaAs(001), ending in As", "method": "The results below are calculated by density functional theory, and not measured. Each follows the name of its functional. The learned potential PET-MAD relaxed 74 starting structures. From its lowest and displacements of the best, r²SCAN in our DFT code (PAW, 500 eV, Gaussian smearing of 0.1 eV) relaxed 14 to 0.02 eV/Å on a shifted 3×3 k-mesh, and gave the listed sites' values on 5×5. The slab has a dipole correction. Its two ends are held, at the distance that PET-MAD's relaxation or else the clean cell gave, unless r²SCAN's stress across it was over 0.3 GPa and so reset that. HSE06, also in our DFT code, ran on the whole cell at r²SCAN's structures. Its value is its difference from r²SCAN on 2×2, added to r²SCAN's. Band edges are the bulk crystal's in the same functional, placed in the cell by the potential at its atoms. For the lower density, only each region's lowest site, and any undistorted rival of a distorted one, were relaxed again by r²SCAN in a wider cell, with spin where they had it and values on 3×3. The meshes leave a change of under about 0.03 eV between the densities unresolved. Er is trivalent, with its 4f shell in the core, and PET-MAD was given Y in its place. A site has spin only where a moment is given. Nothing has spin–orbit coupling.", "check_against_measurements": "Too few measurements were found to check this method on compounds: r²SCAN missed 5 measured shifts of the barrier, all but one by hydrogen at an unknown density, by 0.06 eV (root mean square), against 0.14 eV for guessing no change. At contacts on Si and Ge the same method failed its checks of both segregation energies and shifts. No measurement tested a segregation or partition energy at a contact on a compound, which site is lowest, the barriers themselves, or any value in HSE06 or at the lower density.", "numerical_checks": "In 24 cases at contacts, r²SCAN single points in VASP came within 0.08 eV of our DFT code's for one segregation energy each and any shift, and a finer k-mesh moved those by up to 0.04 eV. A longer search found no lower site for that energy but for a form of Se in Si that only a dense sheet can take. A slab thinner by a fifth moved four dopants' energies at one contact by up to 0.07 eV from the semiconductor's interior and 0.13 eV from the metal's.", "limits": "This is one ordered interface at 0 K, with one dopant atom in each cell. It has no steps, dislocations, vacancies, clusters or second phases, which can dominate a real sample, and nothing tests whether so much of the dopant would dissolve.", "interface": "Calculated figures here are r²SCAN's, unless another method is named. ErAs (rock salt, space group Fm-3m, with a = 5.74 Å before straining) is laid with its (001) face on GaAs(001), and its [1 0 0] direction along the semiconductor's [1 0 0]. The semiconductor has r²SCAN's own lattice, and the contact is strained to fit it, by −1.3% both along that direction and across it. That leaves it under a mean compression of 2.3 GPa, which a relaxed film lacks. That stress raises a dopant's energy inside the contact by about 0.07 eV for each 5 Å³ that it adds, and does the opposite for one that shrinks the crystal. The GaAs ends in a plane of 4 As, with 2 bonds between those atoms. The next plane has 4 Er and 4 As, and the one over it 4 Er and 4 As. The bonds from the semiconductor to the contact, up to 1.2 times the sum of the covalent radii, are 4 As–Er of 2.95 Å. The slab has 28 Å of the semiconductor under 14 Å of the contact. The contact's far face is held on the strained crystal's sites, and is bare. Hydrogen closes 6 of the 8 bonds of the semiconductor's far face, and lone pairs fill the rest. In r²SCAN the Fermi level lies in or close to the valence band, so carriers bend the bands, by 0.11 eV between a depth of 8 Å and where the barrier is read. The learned potential PET-MAD searched over where each crystal ends and how the two lie, and r²SCAN relaxed 4 of its lowest structures. The lowest of those was taken, with chemical potentials in the middle of their range, but one that ends in Ga ties with it, and may have a very different barrier. Short anneals with that potential then found no lower arrangement of the same atoms. Er has its 4f shell in the core, and in that search the learned potential treated it as yttrium. The search may have missed a lower structure, and kept only abrupt ones, so any mixing or further reaction of the two crystals is left out. The structure wasn't compared with a measured one.", "definitions": "The segregation energy is that of the cell with Mg on the lowest site found at the interface, less that with it on the lowest found in one side's interior, both in place of Ga. It is negative where the dopant prefers the interface, which reaches from about 6.0 Å under the boundary to 2.9 Å over it. The boundary is the height at which GaAs, below, meets ErAs. The energies in sites count from that lowest site at the interface. Every cell is neutral and has one dopant, so in an interior too the dopants form a sheet. Its carriers can pass to the other side, 1 to 2 nm away, so that reference isn't a bulk crystal's at a set Fermi level. The shift is the doped cell's barrier for electrons less the clean cell's, from the electrostatic potential at the deep atoms of each side, so that it includes any band bending in the first 1 to 2 nm. The barrier for holes changes by as much the other way. A barrier lies between the Fermi level and a band edge of bulk GaAs, and is negative where the Fermi level is in that band. Mg was also tried in place of Er, with DFT only where the potential put that near the lowest. Sites that replace different atoms are compared at the chemical potentials that the crystals GaAs and ErAs set. It wasn't tried in place of As or as an interstitial, where it may lie lower.", "warnings": ["HSE06 had a coarse k-mesh here, on which other contacts' shifts were up to about 0.1 eV off.", "Some of these results are doubtful; see the notes after them."], "dopant_density_in_1e14_per_cm2": 1.56, "segregation_energy_eV": {"from the interior of GaAs": {"r2SCAN": -0.27, "HSE06": -0.29}}, "electron_barrier_shift_eV": {"r2SCAN": -0.01, "HSE06": 0.02}, "lowest_site_at_the_interface": {"relaxed_in": "r2SCAN", "place": "the fourth atomic layer of GaAs", "sort": "in place of Ga", "height_over_the_boundary_A": -5.4, "neighbours": "4 As at 2.57 to 2.61 Å", "replaces_atom": 77}, "barriers_eV": {"r2SCAN": {"clean": {"for electrons": 0.99, "for holes": -0.03}, "doped": {"for electrons": 0.98, "for holes": -0.02}}, "HSE06": {"clean": {"for electrons": 1.33, "for holes": 0.02}, "doped": {"for electrons": 1.35, "for holes": 0.0}}}, "at_a_lower_density_in_r2SCAN": {"dopant_density_in_1e14_per_cm2": 0.78, "segregation_energy_eV": {"from the interior of GaAs": -0.18}, "electron_barrier_shift_eV": 0.01, "neighbours_at_the_interface": "4 As at 2.58 to 2.60 Å"}, "sites": [{"relaxed_in": "r2SCAN", "place": "the interior of GaAs", "sort": "in place of Ga", "height_over_the_boundary_A": -14.1, "neighbours": "4 As at 2.53 Å", "replaces_atom": 39, "counts_as_the_interface": false, "energy_eV": {"r2SCAN": 0.27, "HSE06": 0.29}}, {"relaxed_in": "r2SCAN", "place": "the sixth atomic layer of GaAs", "sort": "in place of Ga", "height_over_the_boundary_A": -8.5, "neighbours": "4 As at 2.53 to 2.54 Å", "replaces_atom": 43, "counts_as_the_interface": false, "energy_eV": {"r2SCAN": 0.26}}, {"relaxed_in": "r2SCAN", "place": "the fourth atomic layer of GaAs", "sort": "in place of Ga", "height_over_the_boundary_A": -5.8, "neighbours": "4 As at 2.50 to 2.53 Å", "replaces_atom": 72, "counts_as_the_interface": true, "energy_eV": {"r2SCAN": 0.56}, "electron_barrier_shift_eV": {"r2SCAN": -0.03}}, {"relaxed_in": "r2SCAN", "place": "the fourth atomic layer of GaAs", "sort": "in place of Ga", "height_over_the_boundary_A": -5.4, "neighbours": "4 As at 2.57 to 2.61 Å", "replaces_atom": 77, "counts_as_the_interface": true, "energy_eV": {"r2SCAN": 0.0, "HSE06": 0.0}, "electron_barrier_shift_eV": {"r2SCAN": -0.01, "HSE06": 0.02}}, {"relaxed_in": "r2SCAN", "place": "the second atomic layer of GaAs", "sort": "in place of Ga", "height_over_the_boundary_A": -2.6, "neighbours": "4 As at 2.56 to 2.69 Å", "replaces_atom": 74, "counts_as_the_interface": true, "energy_eV": {"r2SCAN": 0.13, "HSE06": 0.07}, "electron_barrier_shift_eV": {"r2SCAN": 0.0, "HSE06": 0.03}}], "change_in_an_electrons_potential_energy": {"about": "In r²SCAN, with the dopant on that lowest site: the median over the other atoms in slices of 4 Å, against the deep atoms of GaAs.", "height_over_the_boundary_A": [-29, -25, -22, -18, -14, -10, -6, -2, 1, 6, 10, 14], "eV": [-0.02, -0.01, -0.01, 0.0, 0.04, 0.12, 0.12, 0.05, 0.01, 0.01, 0.01, 0.01]}, "structures": {"about": "Cartesian positions in Å, both relaxed in r²SCAN. The doped one has the lowest site at the interface, and began from PET-MAD's relaxed structure. Atoms count from 1.", "cell": [[8.0141, 0.0, 0.0], [0.0, 8.0141, 0.0], [0.0, 0.0, 59.6253]], "boundary_z": 37.29, "held_atoms": [1, 2, 8, 9, 15, 16, 22, 23, 29, 30, 31, 32, 33, 34, 113, 114, 121, 122, 129, 130, 137, 138], "clean": ["As 4.004 6.075 7.397", "Ga 6.181 2.032 9.004", "As 6.007 4.030 10.416", "Ga 8.011 8.000 11.833", "As 8.011 2.010 13.235", "Ga 2.009 6.019 14.669", "As 2.000 0.008 16.087", "As 4.004 1.878 7.784", "Ga 5.834 6.039 9.004", "As 6.007 0.023 10.416", "Ga 8.011 4.034 11.834", "As 8.011 6.018 13.265", "Ga 1.991 2.012 14.669", "As 2.000 4.015 16.087", "As 8.010 5.882 7.784", "Ga 1.827 2.024 9.002", "As 2.000 4.023 10.414", "Ga 4.003 0.026 11.834", "As 4.003 2.010 13.265", "Ga 5.998 6.018 14.665", "As 6.007 0.007 16.082", "As 8.010 2.061 7.396", "Ga 2.174 6.031 9.002", "As 2.000 0.016 10.414", "Ga 4.003 3.993 11.833", "As 4.002 6.017 13.234", "Ga 6.016 2.011 14.665", "As 6.007 4.014 16.082", "H 4.010 4.567 7.264", "H 4.009 0.514 7.143", "H 4.001 2.666 6.505", "H 8.004 4.514 7.150", "H 0.000 6.662 6.500", "H 8.004 0.553 7.273", "Ga 4.006 4.012 17.502", "As 4.007 6.018 18.917", "Ga 6.008 2.011 20.344", "As 6.007 4.014 21.764", "Ga 0.007 0.006 23.172", "As 0.014 2.010 24.587", "Ga 2.000 6.017 26.042", "As 2.000 0.006 27.472", "Ga 4.054 4.013 28.843", "Ga 4.006 0.010 17.502", "As 4.007 2.011 18.921", "Ga 6.006 6.018 20.344", "As 6.007 0.007 21.764", "Ga 0.007 4.014 23.172", "As 0.014 6.017 24.588", "Ga 2.000 2.010 26.042", "As 2.000 4.013 27.472", "Ga 4.054 0.006 28.843", "Ga 8.008 4.017 17.502", "As 8.007 6.018 18.921", "Ga 1.999 2.011 20.329", "As 2.000 4.014 21.743", "Ga 3.993 0.007 23.172", "As 3.986 2.010 24.588", "Ga 6.007 6.017 25.972", "As 6.007 0.006 27.374", "Ga 7.960 4.013 28.844", "Ga 8.008 0.005 17.502", "As 8.007 2.011 18.917", "Ga 2.001 6.018 20.329", "As 2.000 0.007 21.742", "Ga 3.993 4.014 23.172", "As 3.986 6.017 24.587", "Ga 6.007 2.010 25.972", "As 6.007 4.013 27.374", "Ga 7.960 0.006 28.844", "As 7.930 6.017 30.259", "Ga 2.000 2.009 31.519", "As 1.999 4.013 32.863", "Ga 3.802 0.005 34.507", "As 3.252 2.009 35.857", "As 4.084 6.017 30.259", "Ga 6.007 2.009 31.838", "As 6.006 4.013 33.315", "Ga 0.196 0.005 34.507", "As 0.739 2.009 35.859", "Er 7.997 6.015 38.702", "As 5.990 0.005 38.683", "Er 5.990 4.012 41.566", "As 3.986 6.016 41.634", "Er 3.983 6.015 38.702", "As 1.983 0.004 38.810", "Er 1.983 4.012 41.625", "As 7.994 6.016 41.633", "As 7.930 2.010 30.259", "Ga 2.000 6.016 31.519", "As 1.999 0.006 32.863", "Ga 3.802 4.013 34.507", "As 3.252 6.016 35.857", "As 4.084 2.010 30.259", "Ga 6.007 6.016 31.838", "As 6.006 0.006 33.315", "Ga 0.196 4.012 34.507", "As 0.739 6.016 35.859", "Er 7.997 2.008 38.702", "As 5.990 4.012 38.683", "Er 5.990 0.006 41.566", "As 3.986 2.009 41.634", "Er 3.982 2.008 38.702", "As 1.983 4.012 38.810", "Er 1.983 0.005 41.625", "As 7.994 2.009 41.633", "Er 7.988 6.016 44.492", "As 5.989 0.005 44.500", "Er 5.988 4.013 47.381", "As 3.984 6.017 47.388", "Er 3.984 2.010 50.260", "As 1.980 4.013 50.283", "Er 1.979 0.007 53.125", "As 7.990 2.010 53.125", "Er 7.989 2.009 44.491", "As 5.989 4.012 44.500", "Er 5.989 0.006 47.381", "As 3.985 2.009 47.388", "Er 3.984 6.017 50.259", "As 1.980 0.006 50.283", "Er 1.979 4.014 53.125", "As 7.990 6.017 53.125", "Er 3.989 6.016 44.491", "As 1.982 0.005 44.519", "Er 1.981 4.013 47.390", "As 7.992 6.016 47.388", "Er 7.990 2.009 50.259", "As 5.987 4.013 50.280", "Er 5.986 0.007 53.125", "As 3.983 2.010 53.125", "Er 3.989 2.009 44.492", "As 1.982 4.012 44.519", "Er 1.981 0.006 47.390", "As 7.992 2.010 47.388", "Er 7.990 6.017 50.260", "As 5.987 0.006 50.280", "Er 5.986 4.014 53.125", "As 3.983 6.017 53.125"], "doped": ["As 4.004 6.075 7.310", "Ga 6.181 2.032 8.917", "As 6.007 4.030 10.331", "Ga 8.011 8.002 11.749", "As 8.011 2.011 13.152", "Ga 2.009 6.020 14.586", "As 2.000 0.009 16.005", "As 4.004 1.878 7.697", "Ga 5.834 6.039 8.917", "As 6.007 0.023 10.331", "Ga 8.011 4.035 11.750", "As 8.011 6.019 13.182", "Ga 1.991 2.013 14.587", "As 2.000 4.018 16.005", "As 8.010 5.882 7.697", "Ga 1.827 2.024 8.915", "As 2.000 4.024 10.329", "Ga 4.003 0.028 11.750", "As 4.003 2.012 13.183", "Ga 5.998 6.020 14.584", "As 6.007 0.009 16.003", "As 8.010 2.061 7.309", "Ga 2.174 6.031 8.915", "As 2.000 0.017 10.329", "Ga 4.003 3.994 11.749", "As 4.003 6.018 13.151", "Ga 6.016 2.013 14.585", "As 6.007 4.017 16.003", "H 4.010 4.567 7.177", "H 4.009 0.514 7.056", "H 4.001 2.666 6.418", "H 8.004 4.514 7.063", "H 0.000 6.662 6.413", "H 8.004 0.553 7.186", "Ga 4.004 4.016 17.423", "As 4.005 6.021 18.841", "Ga 6.008 2.014 20.261", "As 6.007 4.014 21.681", "Ga 0.001 0.016 23.099", "As 0.009 2.015 24.520", "Ga 2.000 6.022 25.927", "As 2.001 -0.015 27.362", "Ga 4.025 4.011 28.773", "Ga 4.004 0.011 17.424", "As 4.005 2.014 18.841", "Ga 6.006 6.021 20.269", "As 6.007 0.015 21.681", "Ga 0.001 4.013 23.099", "As 0.000 6.022 24.500", "Ga 2.001 2.015 25.976", "As 2.001 4.046 27.363", "Ga 4.024 0.018 28.772", "Ga 8.009 4.020 17.424", "As 8.008 6.021 18.845", "Ga 1.999 2.014 20.256", "As 2.000 4.016 21.672", "Ga 3.999 0.017 23.099", "As 3.992 2.015 24.520", "Ga 6.007 6.022 25.915", "As 6.008 0.006 27.320", "Ga 7.991 4.011 28.773", "Ga 8.009 0.007 17.423", "As 8.009 2.013 18.837", "Ga 2.001 6.021 20.260", "As 2.000 0.013 21.672", "Ga 3.999 4.013 23.099", "As 4.000 6.022 24.500", "Ga 6.008 2.015 25.925", "As 6.008 4.024 27.320", "Ga 7.992 0.018 28.772", "As 7.934 6.022 30.207", "Ga 2.000 2.015 31.414", "As 1.998 4.007 32.828", "Ga 3.804 -0.015 34.491", "As 3.242 2.014 35.845", "As 4.081 6.022 30.207", "Mg 6.006 2.010 31.821", "As 6.006 4.092 33.391", "Ga 0.196 -0.015 34.492", "As 0.746 2.014 35.850", "Er 7.994 6.020 38.714", "As 5.991 0.011 38.685", "Er 5.991 4.016 41.567", "As 3.987 6.021 41.637", "Er 3.988 6.020 38.713", "As 1.984 0.010 38.808", "Er 1.984 4.017 41.625", "As 7.995 6.021 41.638", "As 7.960 2.014 30.148", "Ga 2.000 6.023 31.487", "As 2.000 0.024 32.830", "Ga 3.804 4.041 34.488", "As 3.230 6.020 35.883", "As 4.053 2.014 30.148", "Ga 6.008 6.022 31.812", "As 6.007 -0.067 33.396", "Ga 0.193 4.041 34.490", "As 0.759 6.020 35.887", "Er 7.998 2.013 38.700", "As 5.991 4.016 38.686", "Er 5.991 0.011 41.567", "As 3.986 2.014 41.632", "Er 3.984 2.013 38.699", "As 1.984 4.017 38.808", "Er 1.984 0.010 41.626", "As 7.996 2.014 41.632", "Er 7.990 6.020 44.493", "As 5.990 0.010 44.500", "Er 5.989 4.016 47.381", "As 3.985 6.020 47.388", "Er 3.985 2.012 50.260", "As 1.981 4.015 50.283", "Er 1.979 0.007 53.125", "As 7.990 2.010 53.125", "Er 7.990 2.013 44.490", "As 5.990 4.016 44.501", "Er 5.989 0.009 47.380", "As 3.985 2.012 47.387", "Er 3.985 6.019 50.260", "As 1.981 0.008 50.283", "Er 1.979 4.014 53.125", "As 7.990 6.017 53.125", "Er 3.991 6.020 44.492", "As 1.983 0.010 44.519", "Er 1.982 4.016 47.389", "As 7.993 6.019 47.388", "Er 7.991 2.011 50.259", "As 5.988 4.015 50.280", "Er 5.986 0.007 53.125", "As 3.983 2.010 53.125", "Er 3.991 2.013 44.490", "As 1.983 4.017 44.519", "Er 1.982 0.009 47.390", "As 7.993 2.012 47.388", "Er 7.991 6.019 50.260", "As 5.988 0.008 50.280", "Er 5.986 4.014 53.125", "As 3.983 6.017 53.125"]}, "notes_on_the_results": {"warnings": ["In r²SCAN the Fermi level of the clean and doped cells lies at or past a band edge of GaAs. Carriers then limit the shift, which depends on the method's gap and the slab's thickness.", "In HSE06 the Fermi level of the clean and doped cells lies at or past a band edge of GaAs. Carriers then limit the shift, which depends on the method's gap and the slab's thickness."]}, "run_times": ["r²SCAN relaxation in our DFT code, 15 runs (138 atoms): 448 to 774 s each on 16 vCPUs (AMD EPYC).", "search of the dopant's sites with the learned potential PET-MAD (138 atoms): 126 s on 16 vCPUs (Intel Xeon).", "r²SCAN single point in our DFT code, 12 runs (2 to 138 atoms): 6 to 946 s each on 16 vCPUs (AMD EPYC).", "r²SCAN single point in our DFT code, 8 runs (138 to 276 atoms): 287 to 1,063 s each on 32 vCPUs (AMD EPYC).", "HSE06 single point in our DFT code, 4 runs (138 atoms): 3,620 to 8,641 s each on 60 vCPUs (AMD EPYC, Intel Xeon).", "r²SCAN relaxation in our DFT code, 3 runs (276 atoms): 531 to 887 s each on 32 vCPUs (AMD EPYC).", "r²SCAN band edges of a bulk crystal in our DFT code, 2 runs (2 atoms): 5 to 7 s each on 16 vCPUs (AMD EPYC).", "HSE06 band edges of a bulk crystal in our DFT code (2 atoms): 8 s on 16 vCPUs (AMD EPYC)."]}